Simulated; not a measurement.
{"formula": "Sm2MgIrO6", "space_group": "P2_1/c", "property": "effective masses", "method": {"name": "r²SCAN without spin–orbit coupling or phonons, as the bare bands' conductivity masses, averaged over each edge's carriers at 300 K", "program": "Our DFT code and BoltzTraP2 26.3.1", "known_error": "We have no test on magnets or on bands as narrow as its electrons' and holes', whose masses depend strongly on the functional, and whose real carriers often hop as small polarons."}, "notes": ["A carrier's mass is the harmonic mean over directions.", "The distance to the next band is the least at one k-point, among the states within 0.1 eV of the edge.", "Spin–orbit coupling on its heavy atoms can change the masses markedly.", "Real 4f levels, which are left out, can lie within the gap, and then take the place of a band edge.", "The moments are held in their order, which a real crystal may have lost at 300 K. Another order, even of nearly the same energy, can halve or double a heavy mass.", "The remaining notes are on the crystal's structure and ground state.", "Sm is calculated as trivalent, with its 4f electrons held in the core, so their moment and levels are left out. Its PAW file is pslibrary's, regenerated with an added f projector that was set by agreement with VASP.", "Sm's empty 4f level may really lie below the conduction band, and narrow the gap.", "The ground state's values with spin–orbit coupling are our DFT code's without it, plus the changes that VASP finds in r²SCAN, since our DFT code can't add it with our PAW files that hold 4f electrons in the core.", "The magnetic orders were compared without spin–orbit coupling, which is strong on Ir, and can change which is lowest.", "r²SCAN can choose the wrong magnetic order, or give one to a crystal that really has none."], "caution": "Some of these results are doubtful; see the notes after them.", "structure": {"cell": {"a": 5.386, "b": 5.723, "c": 9.399, "beta": 125.06}, "sites": [["Sm", "4e", 0.27, 0.0689, 0.748], ["Mg", "2a", 0, 0, 0], ["Ir", "2d", 0.5, 0, 0.5], ["O", "4e", 0.1487, 0.0311, 0.2528], ["O", "4e", 0.2473, 0.7011, 0.0547], ["O", "4e", 0.3659, 0.2044, 0.053]], "relaxed_in": "r²SCAN", "starting_structure": "a calculated one from the Materials Project"}, "values": {"electron_mass_mₑ": 9.2, "electron_masses_by_direction_mₑ": {"along b": 4.1, "at 13° from the normal to the ab plane": 17, "at 13° from a": 40}, "electron_density_of_states_mass_mₑ": 10, "effective_density_of_conduction_states_at_300_K_per_cm3": 8.1e+20, "distance_to_the_next_conduction_band_of_its_spin_eV": 0.0, "hole_mass_mₑ": 5.2, "hole_masses_by_direction_mₑ": {"along b": 2.6, "at 19° from a": 7.3, "at 19° from the normal to the ab plane": 19}, "hole_density_of_states_mass_mₑ": 10, "effective_density_of_valence_states_at_300_K_per_cm3": 8.3e+20, "distance_to_the_next_valence_band_of_its_spin_eV": 0.0}, "ground_state": {"method": "r²SCAN", "program": "our DFT code", "energy_above_hull_meV_per_atom": 0, "magnetic_order_without_4f_moments": "antiferromagnetic"}, "notes_on_the_results": {"notes": ["Two bands of one spin meet at the conduction bottom.", "Two bands of one spin meet at the valence top.", "HSE06 puts a band edge in another valley, so the masses may differ from these.", "The gap of these bands, 0.29 eV, is well under HSE06's, 1.52, but HSE06 can overstate the gaps of such compounds, so either may be the nearer.", "The real crystal may be a metal, without these band edges.", "The magnetic cell is twice as large as the crystal's primitive cell. That folds the bands, so the next band can be the same one, brought from another wavevector.", "The remaining notes are on the crystal's structure and ground state.", "The ground state's band edges weren't searched for again with spin–orbit coupling, so its gap with that may be too wide.", "Without a U, the gap in r²SCAN of a compound with moments on an open d shell can be several times too narrow.", "Spin–orbit coupling takes the ground state's largest spin moment from 0.45 to 0.28 μB, as VASP has it in r²SCAN."]}, "run_times": {"this_property": ["Our DFT code, r²SCAN single point with band energies, 6 runs (40 atoms, 96 k-points, spin-polarised): from 34 s (bands at 39 k-points) to 3.7 min (bands at 224 k-points) on 16 vCPUs (AMD EPYC), summing to 11 min.", "BoltzTraP2, band interpolation and Boltzmann transport (40 atoms, 20 bands, 437 irreducible k-points): 7 s on 4 vCPUs (Intel Xeon).", "Together these used 3.0 vCPU-hours."]}}